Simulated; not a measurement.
{"formula": "FeV3Sb2(PO4)6", "space_group": "P1", "property": "Mössbauer parameters", "of": {"nucleus": "121Sb"}, "method": {"name": "r²SCAN", "program": "dft", "known_error": "In our tests its isomer shifts missed 16 measured ones by 0.5 mm/s on average, and its quadrupole couplings missed 83 measured ones of various elements, three of them Sb's, by 10% in the median."}, "notes": ["The parameters are for atoms at rest. Velocities are for the γ ray of 37.13 keV. They are calculated without the U, on the structure and in the magnetic order that r²SCAN+U gave. The coupling is eQVzz, for the ground level's tabulated quadrupole moment Q of −543 mb (Stone, IAEA, INDC(NDS)-0833, 2021). A site's number counts its element's sites in the structure's order.", "The hyperfine field rests on the calculated magnetic order, leaves out its orbital and dipolar parts, and isn't given as a value. At Sb in Pd₂MnSb it was 15% too large (Phys. Rev. C 13, OSTI 7362589).", "The isomer shift is against InSb, from the density at the nucleus by a straight line that is fitted to the measured shifts of 16 sites. In our tests that line put InSb itself at +0.47 mm/s, and not at zero. How well it ranks similar crystals hasn't been tested.", "Spin–orbit coupling is left out, which can move the gradients at and beside Sb. In our tests it moved some heavy elements' by next to nothing, and Bi's in Bi₂Se₃ by over half.", "The gradients are those of the magnetic state, whose order, uneven filling of the orbitals or slight distortion can give a site a gradient or an asymmetry that the structure's symmetry forbids.", "The remaining notes are on the crystal's structure and ground state.", "In our tests on oxides, the gap in r²SCAN with a U missed measured ones by 0.5 eV on average, and was about as often too wide as too narrow.", "r²SCAN+U can choose the wrong magnetic order, or give one to a crystal that really has none.", "With a U, an order of the d orbitals can distort a crystal far more than it really does."], "caution": "The crystal's structure or ground state is in some doubt; see the notes after the results.", "values": {"sites": {"Sb1": {"isomer_shift_mm_per_s": -8.19, "quadrupole_coupling_mm_per_s": 11.3, "Vzz_1e21_V_per_m2": -25.8, "asymmetry": 0.04, "Vzz_axis": "at 44° to its shortest bond (to O)", "contact_hyperfine_field_T": null}, "Sb2": {"isomer_shift_mm_per_s": -8.97, "quadrupole_coupling_mm_per_s": 9.73, "Vzz_1e21_V_per_m2": -22.2, "asymmetry": 0.13, "Vzz_axis": "at 44° to its shortest bond (to O)", "contact_hyperfine_field_T": null}}, "mean_isomer_shift_mm_per_s": -8.58}, "structure": {"cell": {"a": 8.574, "b": 8.591, "c": 8.87, "alpha": 61.44, "beta": 89.93, "gamma": 60.08}, "sites": [["Fe", "1a", 0, 0, 0], ["V", "1a", 0.2992, 0.3997, 0.9023], ["V", "1a", 0.5074, 0.9882, 0.5132], ["V", "1a", 0.8011, 0.3997, 0.4021], ["Sb", "1a", 0.1349, 0.7271, 0.4128], ["Sb", "1a", 0.6375, 0.7244, 0.9197], ["P", "1a", 0.1182, 0.4772, 0.219], ["P", "1a", 0.1966, 0.8985, 0.7177], ["P", "1a", 0.4049, 0.8992, 0.2168], ["P", "1a", 0.616, 0.1887, 0.7178], ["P", "1a", 0.6955, 0.1875, 0.219], ["P", "1a", 0.9058, 0.4771, 0.7206], ["O", "1a", 0.0431, 0.104, 0.5484], ["O", "1a", 0.0721, 0.4961, 0.7283], ["O", "1a", 0.0946, 0.6766, 0.2143], ["O", "1a", 0.1463, 0.501, 0.0427], ["O", "1a", 0.1762, 0.8887, 0.8925], ["O", "1a", 0.2262, 0.7054, 0.7252], ["O", "1a", 0.2262, 0.8844, 0.2164], ["O", "1a", 0.2836, 0.283, 0.3867], ["O", "1a", 0.3536, 0.1029, 0.0453], ["O", "1a", 0.3912, 0.8814, 0.7138], ["O", "1a", 0.432, 0.3454, 0.7277], ["O", "1a", 0.4438, 0.8878, 0.3906], ["O", "1a", 0.5409, 0.3073, 0.0478], ["O", "1a", 0.5664, 0.7046, 0.2233], ["O", "1a", 0.5918, 0.0181, 0.7133], ["O", "1a", 0.6513, 0.3073, 0.5459], ["O", "1a", 0.6737, 0.0468, 0.3934], ["O", "1a", 0.7263, 0.344, 0.2263], ["O", "1a", 0.7322, 0.6738, 0.7192], ["O", "1a", 0.7809, 0.0454, 0.8902], ["O", "1a", 0.8507, 0.4979, 0.5471], ["O", "1a", 0.8882, 0.0149, 0.2139], ["O", "1a", 0.9305, 0.4995, 0.2281], ["O", "1a", 0.9354, 0.2824, 0.8918]], "relaxed_in": "r²SCAN+U (U = 2.5 eV on Fe and 1 eV on V)", "starting_structure": "a calculated one from the Materials Project"}, "ground_state": {"method": "r²SCAN+U", "program": "dft", "energy_above_hull_meV_per_atom": 50, "magnetic_order": "ferrimagnetic", "kind_of_order_is_decided_in_this_method": false}, "notes_on_the_results": {"notes": ["At Sb1 the calculation gives a contact hyperfine field of +2.1 T, counted as positive along the crystal's net spin moment.", "At Sb2 the calculation gives a contact hyperfine field of −0.3 T, counted as positive along the crystal's net spin moment.", "By Löwdin's projections, Sb1's valence shell holds 1.85 s and 1.54 p electrons, of which the p orbital along the axis of Vzz holds 0.65 electrons, and the two across it 0.45 each on average; Sb2's valence shell holds 1.87 s and 1.51 p electrons, of which the p orbital along the axis of Vzz holds 0.62 electrons, and the two across it 0.45 each on average. These counts move charge from anions to cations, so they compare only between sites with like neighbours, and to about 0.03 electron. In our tests an imbalance of under 0.2 electron followed the gradient poorly. In a few test crystals an s electron was worth about −19 mm/s of shift, and a p electron +1.", "The remaining notes are on the crystal's structure and ground state.", "The crystal's relaxation began in space group R3 with 36 atoms in the primitive cell, and didn't keep that symmetry.", "The magnetic order is undecided, since the lowest states are too close to rank with confidence.", "The electrons with a U may settle in several states, and this is the lowest that a search found in this cell."]}, "run_times": {"this_property": ["r²SCAN single point, 3 runs (36 atoms, spin-polarised): from 70 s (3×3×3 k-mesh) to 4.7 min (108 k-points) on 16 vCPUs (AMD EPYC), summing to 9.8 min.", "r²SCAN single point with electric field gradients (36 atoms, 108 k-points, spin-polarised): 3.8 min on 16 vCPUs (AMD EPYC).", "Together these used 3.6 vCPU-hours."]}}